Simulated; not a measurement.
{"formula": "Li2GeWO6", "space_group": "R3", "property": "orbital make-up of the electronic states", "method": {"name": "r²SCAN, with Löwdin's projections of the states", "program": "our DFT code", "known_error": "In our tests on 61 crystals, our DFT code and VASP agreed within 0.05 eV on a centre and 1 point on a share nine times in ten, but another choice of orbitals often changes a share by 10 to 60% of itself, and typically moves a centre by 0.1 eV, or by 0.3 for an early metal's d and 0.7 for a metal's p."}, "notes": ["Our DFT code projects the states on free atoms' orbitals, made orthogonal by Löwdin's method, and our own script averages over energy, so counts and shares are approximate.", "A shell's centre is the mean energy of the middle 80% of its filled states, over all its element's atoms, and its marks are the means around their 10% and 90% points. Its count includes its share of the bonds, so a formally empty shell has one too.", "What a shell has below the lowest energy that is counted, as in the 2s bands of N, O and F, is left out, so its count can be short.", "Energies are from the valence-band top, and states are counted down to −12 eV, or −17 for Ge 4s. A shell may have gaps between its marks, so its centre is a mean and needn't be a level. Weight in a distant band can pull a mark far out, and the centre too.", "The shares of the highest filled and the lowest empty state are means over any states that are degenerate with them. Those within 0.3 eV can differ, since a flatter band nearby can outweigh that state.", "The rest of the states lies in shells that aren't named, such as most elements' outer s, or in no orbital, as between the atoms. Most metals' empty p shells aren't projected on, so their neighbours' counts and shares take in part of that weight.", "These states are calculated without spin–orbit coupling, which would split W 5d.", "The remaining notes are on the crystal's structure and ground state.", "In a wide-gap oxide of Ti, V, Nb, Ta, Mo or W, the gap in r²SCAN is typically 0 to 15% below the measured edge of absorption, by our tests."], "values": {"filled_shells": {"Ge 4s": {"electrons_per_atom": 0.6, "centre_eV": -6.7, "lower_mark_eV": -7.2, "upper_mark_eV": -3.2}, "Ge 4p": {"electrons_per_atom": 0.9, "centre_eV": -4.1, "lower_mark_eV": -5.2, "upper_mark_eV": -1.6}, "W 5d": {"electrons_per_atom": 3.0, "centre_eV": -3.92, "lower_mark_eV": -5.5, "upper_mark_eV": -1.7}, "O 2p": {"electrons_per_atom": 5.0, "centre_eV": -2.05, "lower_mark_eV": -5.0, "upper_mark_eV": -0.3}}, "shares_within_0.3_eV_of_the_valence_band_top_percent": {"O 2p": 97, "W 5d": 1, "the rest": 2}, "shares_within_0.3_eV_of_the_conduction_band_bottom_percent": {"W 5d": 57, "O 2p": 23, "Ge 4s": 12, "Ge 4p": 1, "the rest": 8}, "shares_of_the_highest_filled_state_percent": {"O 2p": 98, "the rest": 2}, "shares_of_the_lowest_empty_state_percent": {"W 5d": 58, "O 2p": 18, "Ge 4s": 14, "Ge 4p": 1, "the rest": 10}}, "structure": {"cell": {"a": 5.018, "c": 14.107}, "sites": [["Li", "3a", 0, 0, 0], ["Li", "3a", 0, 0, 0.2817], ["Ge", "3a", 0, 0, 0.4975], ["W", "3a", 0, 0, 0.7958], ["O", "9b", 0.0171, 0.6381, 0.0713], ["O", "9b", 0.0495, 0.3461, 0.5557]], "relaxed_in": "r²SCAN", "starting_structure": "a calculated one from the Open Quantum Materials Database"}, "ground_state": {"method": "r²SCAN", "program": "our DFT code", "energy_above_hull_meV_per_atom": 75, "magnetic_order": "none"}, "run_times": {"this_property": ["Our DFT code, r²SCAN single point with density of states (10 atoms, 6×6×6 k-mesh, 14×14×14 k-mesh for the density of states): 33 s on 16 vCPUs (Intel Xeon)."]}}